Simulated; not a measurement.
{"formula": "MgIn2Sn", "space_group": "P4mm", "property": "surface energy and work function", "of": {"face": "(0 0 1)", "terminations": ["In, with In at 2.47 Å and Mg at 4.61 Å beneath it as cut", "Sn, with Mg at 2.13 Å beneath it as cut"]}, "method": {"name": "r²SCAN on a slab", "program": "dft", "known_error": "In our r²SCAN tests, work functions were 0.2 eV too low on average and up to 0.7 (37 faces of 16 crystals), and five elements' mean surface energies within 21% of measurement; compounds' are untested."}, "notes": ["The surface stress is rough: in our test on one face of a metal, it went from 0.8 to 1.9 N/m with the mesh and the thickness.", "The cut breaks 37.2 In–Sn (3.46 Å) bonds per nm², for the two new faces together.", "The slab's two sides differ, so its energy and stress are their means, and any pair of numbers is in the order of the terminations.", "The slab is bare and stoichiometric. A learned potential (PET-OMat) chose its cut and starting positions, from which r²SCAN relaxed it, with its middle held. A reconstruction may have been missed, and no other thickness was tried.", "The values leave out spin–orbit coupling.", "The remaining notes are on the crystal's structure and ground state.", "r²SCAN puts grey tin, the reference for Sn, about 0.1 eV per atom too far below white tin, the metal (against the real difference in Mehl et al., arXiv:2010.07168). So a metal's formation energy can be about 0.1 eV too high for each Sn atom, as our fit to measured intermetallics also finds, with a wide scatter. That changes its energy above the hull only where elemental Sn is a competing phase."], "caution": "Some of these results are doubtful; see the notes after them.", "values": {"mean_surface_energy_J_per_m2": 0.31, "work_function_eV": [4.05, 4.41], "mean_tensile_surface_stress_averaged_over_directions_N_per_m": 0.9, "outer_atoms_move_out_from_slab_middle_A": [{"In": -0.12}, {"Sn": -0.06}]}, "structure": {"cell": {"a": 3.281, "c": 9.302}, "sites": [["Mg", "1a", 0, 0, 0], ["In", "1a", 0, 0, 0.5047], ["In", "1b", 0.5, 0.5, 0.7701], ["Sn", "1b", 0.5, 0.5, 0.2285]], "relaxed_in": "r²SCAN", "starting_structure": "a calculated one from the Alexandria database", "slab": {"atoms": 8, "thickness_A": 18.6, "surface_cell": {"a": 3.28, "b": 3.28, "gamma": 90.0}}}, "ground_state": {"method": "r²SCAN", "program": "dft", "energy_above_hull_meV_per_atom": 90, "magnetic_order": "none"}, "notes_on_the_results": {"notes": ["The atoms of so soft a crystal can stay where the learned potential left them, with forces under the limit, so the outer atoms' moves are unsure.", "Another cut of this face gives 0.4 J/m², as the mean of its two sides."]}, "run_times": {"this_property": ["The learned potential PET-OMat, first guess at the structure, which DFT may not use (4 atoms): 10 s on 4 vCPUs (AMD EPYC).", "The learned potential PET-OMat, screening and relaxations of candidate slabs, 3 runs (at most 112 atoms): from 46 s (1 face) to 3.8 min (14 faces) on 16 vCPUs, summing to 5.5 min.", "r²SCAN relaxation in a fixed cell, 2 runs (8 atoms, 121 k-points, cell with vacuum, 4 steps): 14 to 15 s each on 4 vCPUs (Intel Xeon).", "r²SCAN relaxation in a fixed cell, 4 runs (cell with vacuum): from 47 s (20 atoms, 44 k-points, 4 steps) to 3.0 min (40 atoms, 22 k-points, 8 steps) on 16 vCPUs (Intel Xeon), summing to 6.2 min.", "r²SCAN single point, 6 runs: from 18 s (4 atoms, 2,023 k-points) to 68 s (8 atoms, 1,020 k-points) on 4 vCPUs (Intel Xeon), summing to 4.0 min.", "r²SCAN single point, 4 runs (cell with vacuum): from 29 s (20 atoms, 102 k-points) to 52 s (40 atoms, 51 k-points) on 16 vCPUs (AMD EPYC), summing to 2.8 min.", "Together these used 4.2 vCPU-hours.", "These runs were for 6 cuts of its faces together."]}}